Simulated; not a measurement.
{"fragment": "MoO2Cl2", "formula": "MoO2Cl2", "covered_by": "CO*, 8 in the cell, or 7.1 a nm²", "face": "Mo(110)", "about": "Part of a network of reactions for the thermal atomic layer deposition of Mo on itself. The slab was cut from the crystal at rev-vdW-DF2's lattice (a = 3.149 Å), and is 6.7 Å thick, with its lowest 50% of atoms held. In rev-vdW-DF2's tests of this slab with Cl, CO and an adatom, a finer k-mesh than the energies' moved an energy of adsorption by up to 0.03 eV (1.5%), a wider cell (where the site was the same) by 0.02 eV (0.8%), and more held layers by 0.02 eV (0.9%), where the percentages are of those energies' mean size. ", "method": "Plane-wave PAW DFT in our DFT code. rev-vdW-DF2 made the structures and vibrations, from starts that learned potentials proposed, and r²SCAN+rVV10, optB88-vdW and RPBE are single points on those structures. optB88-vdW is close kin to rev-vdW-DF2, so their agreement shows little. RPBE has no dispersion, so it binds large fragments too weakly, to the slab and to each other. A star marks what is adsorbed. Energies are electronic, with no zero-point energy unless they say so. PET-MAD ran with D3 dispersion. The slab is Mo64, with its lowest 32 atoms held, in a cell of 1.12 nm² by 22.5 Å, with a dipole correction. Its k-mesh is 2×2 shifted for structures and 3×3 for energies, which are extrapolated from a Gaussian smearing of 0.2 eV. Each energy had a search for lower electronic states. rev-vdW-DF2's also tested for a magnet, and the other methods have spin only where it found one. In a bond or a structure the slab's atoms are marked (s) and the layer's (l), and z is from the slab's highest atom under the layer alone. Atoms count as bonded within 1.22 times the sum of their covalent radii plus 0.1 Å, and hollows of different stacking aren't told apart. Wavenumbers are with the slab held still, so by the reduced mass the stretch of a bond to one of its atoms is too low, by up to about half where that atom is much the lighter. The layer is held still too, so the stretch of a heavy atom's bond to one of its light atoms can be several times too low. The layer's copies are spectators, and whatever the equation names is added to them. Every structure has that same count, which stay whole on the slab but are arranged anew, and its energy is taken against the layer alone, as its own search arranged it, which needn't be the lowest way. What is added can squeeze the spectators into the rest of a small cell, which can cost more than on a wide face at this coverage. Only a metal atom that is added, bare or in a complex, may bond to spectators, and not if one of its ligands is their like. Any other bond to one counts as another species, and so as another step. Whether such a layer would form, or last at a process's temperature, isn't tested here.", "the_layer_alone_in_rev-vdW-DF2": {"copies_by_their_bonds": {"C to 3 Mo": 8}}, "known_errors": ["Against 9 binding energies of H, O and small molecules on Ru, Rh and Ir, derived from measurements, the mean absolute error was 0.33 eV (29% of the mean size) in rev-vdW-DF2, 0.49 (43%) in r²SCAN+rVV10, 0.33 (29%) in optB88-vdW and 0.29 (25%) in RPBE. In rev-vdW-DF2, all of them were too strong. RPBE's error is mostly that of NH₃ and two alkanes, which it binds too weakly or not at all. In rev-vdW-DF2, 7 differences between them of over 0.2 eV (0.61 on average) were 25% off, and 100% had the right sign. So rev-vdW-DF2 missed our pass mark (0.2 eV and 25%, with differences under 50% off and 85% right in sign). Trends between faces are barely tested. No measured case had a halogen, a precursor or a large ligand, or was on Mo or a compound.", "In all 26 whole reactions that were checked against tabulated enthalpies (of metal halides, carbonyls and RuO₄), all four methods put the way from the gaseous precursor to the film too far uphill, by a mean 1.6 to 1.9 eV a molecule (47% to 57% of the mean size). Their spread doesn't show this error, and how it's shared among the steps is unknown.", "That check is of clean faces. Among spectators only two values were checked, water's binding among O on Ru and CO's barrier to burning among O on Rh (with 0.44 of a layer, against the measured 0.5), and the mean absolute error was 0.18 eV (20% of the mean size) in rev-vdW-DF2, 0.33 (37%) in r²SCAN+rVV10, 0.18 (21%) in optB88-vdW and 0.27 (30%) in RPBE. These are too few for a pass.", "A lower arrangement may exist. A fragment that is no step's reactant has seldom had such a start.", "Of 161 random states and tops on covered faces, a search twice as long from another seed found one lower by over 0.1 eV for 29 (18%), by 1.12 eV at most, and only a higher one for 25. It found one for 1 of the 2 that had none.", "In 14 random cases with no spin in the narrower cells, VASP's r²SCAN+rVV10 gave the saddles' heights over their two ends within 0.008 eV of this program's on average (1.0% of their mean size), and 0.04 eV at worst."], "search": "The learned potential PET-MAD relaxed 56 starts, and then 32 changes to the lowest. The starts brought the free molecule down onto the layer or into a hole in it, or took its poses from the clean face, so a lower form may lie behind a barrier. Some were set aside, as it broke up (8 starts). Another learned potential relaxed the lowest again. DFT relaxed 4 of the proposed structures.", "reaction": "MoO2Cl2(g) → MoO2Cl2*", "its_energy_eV": {"covered": {"rev-vdW-DF2": -3.79, "r²SCAN+rVV10": -4.28, "optB88-vdW": -3.86, "signs": "agree"}, "clean": {"rev-vdW-DF2": -4.99, "r²SCAN+rVV10": -5.57, "optB88-vdW": -4.94, "RPBE": -2.88}}, "rise_from_the_clean_face_eV": {"rev-vdW-DF2": 1.2, "r²SCAN+rVV10": 1.29, "optB88-vdW": 1.08, "RPBE": 1.79, "range": "0.71 eV, 53% of their mean size (0.21 eV without RPBE)", "signs": "agree"}, "entrance": "PET-MAD pressed the molecule through the layer onto the slab and lifted it off in several ways, and DFT relaxed only the highest point of the lowest one or two, with the height of its centre held and springs that keep its bonds from stretching far, which can raise it. A point whose layer then moved by over 0.8 Å is passed over, so the easiest way in may be lower. It lay 4.7 Å from the slab, and at -0.32 eV against the free molecule in rev-vdW-DF2. So no clear barrier over the gas was seen, but the potential may hide one further in. The layer moved by up to 0.6 Å in that relaxation, so a point further in may lie higher.", "in_rev-vdW-DF2": {"bonded": "Mo to 4 Mo; Cl to 2 Mo; Cl to 1 Mo; O to 2 Mo; O to 3 Mo", "bonded_on_the_clean_face": "Mo to 4 Mo; Cl to 3 Mo; Cl to 2 Mo; O to 3 Mo; O to 2 Mo", "bonds_to_the_slab_Å": {"Mo1–Mo(s)": [2.31, 2.63, 3.04, 3.28], "Cl2–Mo(s)": [2.53, 2.72], "Cl3–Mo(s)": [2.6], "O4–Mo(s)": [2.06, 2.1], "O5–Mo(s)": [2.12, 2.12, 2.15]}, "own_bonds_Å": {"Mo1–Cl2": 2.6, "Mo1–Cl3": 2.46, "Mo1–O4": 1.99, "Mo1–O5": 2.12}, "bader_charge_e": -2.04, "bader_charges_e": {"Mo1": 1.15, "Cl2": -0.54, "Cl3": -0.54, "O4": -1.02, "O5": -1.09}, "work_function_eV": {"the_layer_alone": 6.35, "with_it": 6.06}, "wavenumbers_cm-1": "97 123 133 138 155 162 230 259 278 327 337 409 430 448 529", "to_the_nearest_spectators_Å": ["O4–C(l) 2.80", "O5–C(l) 3.06", "Cl3–O(l) 3.12"], "structure_Å": "Mo1 0.00 0.00 1.75; Cl2 1.28 2.22 2.20; Cl3 1.35 -1.93 2.45; O4 -1.41 -1.38 1.48; O5 -1.41 1.50 1.24; Mo(s) -0.85 -2.58 -0.09; Mo(s) -1.86 -0.08 -0.10; Mo(s) 1.07 -0.08 -0.30; Mo(s) 0.04 2.49 0.01; Mo(s) 2.75 2.45 -0.09; Mo(s) 1.86 -2.59 -0.01; Mo(s) -2.67 2.52 -0.14; C(l) -4.18 -1.01 1.73; C(l) -4.42 1.86 1.67; O(l) 4.14 -3.31 2.22"}, "doubts": ["Some of these results are doubtful; see the notes after them."], "notes_on_the_results": {"doubts": ["On PET-MAD 8 of 56 starts of MoO2Cl2* broke up, so it may split where it reaches the slab, as most of those starts put it in a ready hole in the layer. Its state is only the lowest that stayed whole.", "On PET-MAD 51 of 64 starts of MoO2Cl2* on the clean face broke up, so it may split as it lands. Its state is only the lowest that stayed whole."]}, "run_times": ["a search for a fragment's layers with the learned potential PET-MAD (104 atoms): 2,762 s on 16 vCPUs (AMD EPYC).", "anneals by molecular dynamics, and relaxations with a learned potential, and not DFT (80 atoms): 121 s on one shared H100.", "relaxations with a learned potential, and not DFT, 2 runs (80 to 85 atoms): 1 to 2 s each on one shared H100.", "rev-vdW-DF2 relaxation of a slab in our DFT code, 8 runs (80 to 85 atoms): 62 to 534 s each on 16 vCPUs (AMD EPYC, Intel Xeon).", "rev-vdW-DF2 single point on a slab in our DFT code, with a search for lower electronic states, 6 runs (80 to 85 atoms): 34 to 528 s each on 16 vCPUs (AMD EPYC, Intel Xeon).", "a search for a fragment's poses with the learned potential PET-MAD (69 atoms): 303 s on 16 vCPUs (AMD EPYC).", "a search for a fragment's poses among spectators with the learned potential PET-MAD (85 atoms): 1,067 s on 16 vCPUs (Intel Xeon).", "r²SCAN+rVV10 single point on a slab in our DFT code, with a search for lower electronic states, 4 runs (80 to 85 atoms): 118 to 304 s each on 16 vCPUs (AMD EPYC, Intel Xeon).", "optB88-vdW single point on a slab in our DFT code, with a search for lower electronic states, 4 runs (80 to 85 atoms): 43 to 138 s each on 16 vCPUs (AMD EPYC, Intel Xeon).", "RPBE single point on a slab in our DFT code, with a search for lower electronic states, 4 runs (80 to 85 atoms): 37 to 120 s each on 16 vCPUs (AMD EPYC, Intel Xeon).", "rev-vdW-DF2 force constants of an adsorbate by finite differences in our DFT code (85 atoms): 861 s on 16 vCPUs (Intel Xeon).", "rev-vdW-DF2 relaxation with a molecule's height held in our DFT code, with the learned potential PET-MAD choosing the steps, 2 runs (85 atoms): 286 to 293 s each on 16 vCPUs (AMD EPYC, Intel Xeon)."]}